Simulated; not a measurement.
{"formula": "YSc3Fe8", "space_group": "R3m", "property": "Bader charges", "method": {"name": "r²SCAN, with Bader's analysis of the density", "program": "our DFT code", "known_error": "In our tests on over 100 crystals, our DFT code's and VASP's mean charges of an element differed by 0.01 e in the median, and by about 0.3 e at most, in perchlorates, where our DFT code's match a calculation with all the electrons."}, "notes": ["A Bader charge is not an oxidation state: in a salt it's usually smaller, and in an alloy it also counts how the atoms share the space.", "Our own script averages the atoms' charges, and gives any maximum of the density on a bond between two like atoms of a non-metal or metalloid to those atoms.", "Electrons between the atoms, as in an electride, count as an atom's unless the density has a maximum there.", "The remaining notes are on the crystal's structure and ground state.", "r²SCAN puts the magnetic metals Cr, Fe and Co too low in energy beside many of their compounds, so one that has been made can seem unstable, most of all where that element is among its competing phases.", "r²SCAN can give a metal moments that are too large, or that the real one lacks, and can choose the wrong order."], "values": {"mean_charges_e": {"Y": 1.41, "Sc": 1.41, "Fe": -0.71}, "mean_basin_volumes_Å3": {"Y": 14.7, "Sc": 11.3, "Fe": 16.6}}, "structure": {"cell": {"a": 5.037, "c": 24.726}, "sites": [["Y", "3a", 0, 0, 0], ["Sc", "3a", 0, 0, 0.1264], ["Sc", "3a", 0, 0, 0.4997], ["Sc", "3a", 0, 0, 0.6228], ["Fe", "3a", 0, 0, 0.312], ["Fe", "3a", 0, 0, 0.8126], ["Fe", "9b", 0.1659, 0.8341, 0.3975], ["Fe", "9b", 0.1674, 0.8326, 0.8941]], "relaxed_in": "r²SCAN", "starting_structure": "a calculated one from the Alexandria database"}, "ground_state": {"method": "r²SCAN", "program": "our DFT code", "energy_above_hull_meV_per_atom": 24, "magnetic_order": "ferrimagnetic"}, "run_times": {"this_property": ["Our DFT code, r²SCAN single point with Bader charges (12 atoms, 500 k-points, spin-polarised): 93 s on 16 vCPUs (Intel Xeon)."]}}